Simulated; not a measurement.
{"formula": "Bi2Nb3S6", "space_group": "P6_3/mcm", "property": "electric field gradients and quadrupole couplings", "method": {"name": "r²SCAN", "program": "dft", "known_error": "In our tests on 74 crystals, 83 quadrupole couplings of various elements lay typically 10% from the measured ones, and within 25% four times in five, though small ones can be far off."}, "notes": ["The gradients are for atoms at rest. Vzz is the tensor's principal value of largest size. A coupling is the size of eQVzz/h, for the isotope's tabulated quadrupole moment Q (Stone, IAEA, INDC(NDS)-0833, 2021, and for Bi arXiv:2503.19488). A site's number counts its element's sites in the structure's order. The gradients are calculated with harder PAW data than usual, which can change the gradients at elements other than Bi by about a tenth.", "Spin–orbit coupling is left out, which can move the gradients at and beside Bi. In our tests it moved some heavy elements' by next to nothing, and Bi's in Bi₂Se₃ by over half."], "caution": "Some of these results are doubtful; see the notes after them.", "values": {"sites": {"Bi": {"Vzz_1e21_V_per_m2": 80.7, "asymmetry": 0.0, "Vzz_axis": "along c (towards a neighbouring S)", "isotope": "209Bi", "quadrupole_coupling_size_MHz": 823, "highest_NQR_line_MHz": 137}, "Nb": {"Vzz_1e21_V_per_m2": -5.2, "asymmetry": 0.26, "isotope": "93Nb", "quadrupole_coupling_size_MHz": 40.2, "highest_NQR_line_MHz": 6.66}, "S1": {"Vzz_1e21_V_per_m2": -2.99, "asymmetry": 0.0, "isotope": "33S", "quadrupole_coupling_size_MHz": 5.01, "highest_NQR_line_MHz": 2.51}, "S2": {"Vzz_1e21_V_per_m2": 3.07, "asymmetry": 0.0, "isotope": "33S", "quadrupole_coupling_size_MHz": 5.16, "highest_NQR_line_MHz": 2.58}}}, "structure": {"cell": {"a": 5.777, "c": 17.4}, "sites": [["Bi", "4d", "1/3", "2/3", 0], ["Nb", "6g", 0.3262, 0, 0.25], ["S", "4e", 0, 0, 0.1585], ["S", "8h", "1/3", "2/3", 0.1619]], "relaxed_in": "r²SCAN", "starting_structure": "a calculated one from the Materials Project"}, "ground_state": {"method": "r²SCAN", "program": "dft", "energy_above_hull_meV_per_atom": 0, "magnetic_order": "none"}, "notes_on_the_results": {"notes": ["By Löwdin's projections, Bi's p orbital along the axis of Vzz holds 0.68 electrons, and the two across it 1.03 each on average. These counts move charge from anions to cations, so they compare only between sites with like neighbours, and to about 0.03 electron. In our tests such counts followed large changes of a gradient, but not always those of about 10%.", "At Nb, S1 and S2, a coarser mesh of k-points may change the gradient by up to a quarter, or by 0.04 × 10²¹ V/m² where it is small."]}, "run_times": {"this_property": ["r²SCAN single point with electric field gradients, 2 runs (22 atoms, 800 eV cutoff): 23 s (243 k-points) and 42 s (484 k-points) on 16 vCPUs (AMD EPYC).", "r²SCAN single point (22 atoms, 243 k-points): 14 s on 16 vCPUs (AMD EPYC).", "Together these used 21 vCPU-minutes."]}}